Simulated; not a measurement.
{"formula": "Yb2O2Se", "space_group": "P-3m1", "property": "plasma frequency and Fermi velocity", "method": {"name": "r²SCAN", "program": "The DFT code and BoltzTraP2 26.3.1", "known_error": "In our tests on 28 metals, its plasma frequencies missed the measured ones by 13% in the median and were mostly too high, most of all in the magnets Fe and FeSn, at 1.7 and 2.6 times the measured."}, "notes": ["BoltzTraP2 interpolated the bands from 764 irreducible k-points. The sums over the Fermi surface are at 300 K, without spin–orbit coupling. The plasma frequency is Drude's, unscreened. All electrons are taken to have one mean free path λ, which isn't calculated. Correlations that make electrons heavier are left out.", "These are the figures of the magnetic order that is given, and can change much with that order.", "The remaining notes are on the crystal's structure and ground state.", "r²SCAN binds trivalent Yb too weakly, by about 0.6 eV for each Yb atom beyond its usual error, and divalent YbCl₂ by 0.4, in our tests against measurement. It also puts Yb's filled 4f levels too high, which narrows the gap of a compound of divalent Yb or closes it.", "r²SCAN can give a metal moments that are too large, or that the real one lacks, and can choose the wrong order."], "caution": "The crystal's structure or ground state is in some doubt; see the notes after the results.", "values": {"plasma_frequency_eV": 1.67, "rms_fermi_velocity_1e5_m_per_s": 1.3, "resistivity_times_mean_free_path_1e-16_ohm_m2": 35.2, "lowest_plasma_frequency_eV": 0.82, "highest_plasma_frequency_eV": 1.96, "resistivity_times_mean_free_path_along_best_axis_1e-16_ohm_m2": 30.0, "resistivity_times_mean_free_path_along_worst_axis_1e-16_ohm_m2": 53.8, "spin_polarisation_of_current_percent": 4}, "structure": {"cell": {"a": 3.748, "c": 6.832}, "sites": [["Yb", "2d", "1/3", "2/3", 0.2958], ["O", "2d", "1/3", "2/3", 0.6255], ["Se", "1a", 0, 0, 0]], "relaxed_in": "r²SCAN", "starting_structure": "a measured one from the Crystallography Open Database"}, "ground_state": {"method": "r²SCAN", "program": "dft", "energy_above_hull_meV_per_atom": 0, "magnetic_order": "ferromagnetic", "kind_of_order_is_decided_in_this_method": false}, "notes_on_the_results": {"notes": ["The plasma frequency is 1.96 eV in the ab plane and 0.82 along c, with a root mean square of 1.67.", "The resistivity times λ is 30.0 × 10⁻¹⁶ Ω m² in the ab plane and 53.8 along c, with a harmonic mean of 35.2.", "The mean plasma frequency is 1.20 eV for the majority spin and 1.16 eV for the minority spin, which add in squares. In these sums the two spins have 0.08 and 0.98 states per eV and atom, with root-mean-square velocities of 3.49 and 0.93 × 10⁵ m/s. With one relaxation time, the current's spin polarisation is 4%, in favour of the majority spin.", "The remaining notes are on the crystal's structure and ground state.", "The magnetic order is undecided, since the lowest states are too close to rank with confidence.", "With an open 4f shell on Yb, the crystal may really have a gap: in our tests r²SCAN left none in NaYbS₂, to which HSE06 gave 2.2 eV."]}, "run_times": {"this_property": ["r²SCAN single point with band energies, 5 runs (5 atoms, 1,352 k-points, spin-polarised): from 21 s (bands at 107 k-points) to 29 s (bands at 764 k-points) on 16 vCPUs (AMD EPYC), summing to 2.0 min.", "BoltzTraP2, band interpolation and Boltzmann transport, 3 runs (5 atoms, 7 bands): from 4 s (107 irreducible k-points) to 9 s (764 irreducible k-points) on 4 vCPUs (AMD EPYC), summing to 19 s.", "Together these used 34 vCPU-minutes."]}}